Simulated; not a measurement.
{"formula": "Y2Fe3Al", "space_group": "P6_3/mmc", "property": "optical response and colour of a metal", "method": {"name": "r²SCAN", "program": "dft", "known_error": "In our tests on 21 metals, its reflectance near 633 nm missed the measured one by 4 percentage points in the median, but by 19 to 28 in copper, TiN and AuAl₂, and in an earlier test by 38 in VN."}, "notes": ["The spectrum is that of independent particles, without local fields or spin–orbit coupling. The free electrons' damping isn't calculated, but taken as 0.1 eV. The transitions between bands are smeared by 0.1 eV, and their lifetimes, which would smooth peaks and dips, are left out.", "A reflectance is a flat surface's at normal incidence, and the colour is that of its mirror reflection in daylight. They and ε are means over polarisations. The film is free-standing and has that mean ε, and the sunlight is AM1.5G. The sphere is far smaller than the wavelength, and a value for a range is a mean over photon energy. The dip is the lowest clear local minimum from 390 to 750 nm, and its place is only rough.", "These are the figures of the magnetic order that is given, and can change much with that order. The plasma energy and colour can be far off if the moments are false.", "The lowest plasmon is taken as the first energy at which ε₁ rises through zero with an ε₂ under 2, or under 5 if that zero is sharp. The strongest peak of energy loss can lie far higher. Over 8 eV ε₁ often grazes zero, so the plasmon can be many eV wide, and another zero could have counted. Its energy hasn't been tested against measurement.", "The remaining notes are on the crystal's structure and ground state.", "r²SCAN puts the magnetic metals Cr, Fe and Co too low in energy beside many of their compounds, so one that has been made can seem unstable, most of all where that element is among its competing phases.", "r²SCAN can give a metal moments that are too large, or that the real one lacks, and can choose the wrong order."], "values": {"unscreened_plasma_energy_of_free_electrons_eV": 2.02, "polarisation_of_plasmon_and_onset": "none, as they are those of the mean ε", "lowest_plasmon_eV": 15.09, "interband_onset_eV": null, "reflectance_percent": {"450 nm": 52, "550 nm": 54, "633 nm": 53, "650 nm": 54}, "permittivity_at_633_nm": {"ε1": 0.91, "ε2": 20}, "dip_in_reflectance": {"wavelength_nm": 470, "reflectance_percent": 51}, "interband_ε2": {"0.5 eV": 42, "0.75 eV": 45, "1 eV": 39, "1.25 eV": 36, "1.5 eV": 32, "2 eV": 21, "3 eV": 15, "5 eV": 5.4}, "colour_CIELAB": {"L*": 78, "a*": 0, "b*": 1, "C*": 1}, "sunlight_absorbed_by_an_opaque_piece_percent": 42, "daylight_through_a_10_nm_film_percent": 23, "width_of_hyperbolic_range_eV": 0.0, "absorption_of_a_small_sphere_in_water_um2_per_um3": {"400 to 700 nm": 15, "700 to 1350 nm": 4.3}, "mean_interband_ε2_from_800_to_2500_nm": 39}, "structure": {"cell": {"a": 5.292, "c": 8.684}, "sites": [["Y", "4f", "1/3", "2/3", 0.0641], ["Fe", "6h", 0.8312, 0.6624, 0.25], ["Al", "2a", 0, 0, 0]], "relaxed_in": "r²SCAN", "starting_structure": "a guess, made by putting other elements into a known structure and scaling its cell"}, "ground_state": {"method": "r²SCAN", "program": "dft", "energy_above_hull_meV_per_atom": 53, "magnetic_order": "antiferromagnetic"}, "notes_on_the_results": {"notes": ["The mean ε₁ first rises through zero at 0.24 eV, but with an ε₂ of 80 that is too damped to count as a plasmon. The lowest zero that is sharp, or has little loss, is the plasmon at 15.09 eV.", "The mean ε₂ of the transitions between bands is already over 1 at 0.3 eV, the lowest energy that is looked at, so no onset is given. A clear window, in which it stays under 1 just above the plasmon, is looked for only where the plasmon lies under 5 eV.", "At 633 nm, by axis, ε is 1.7 + 19i across c and −0.69 + 22i along c. Depending on the polarisation, it reflects 52% across c and 56% along c, a contrast of 4 points.", "The absorption of a small sphere of it in water has no strong, clear peak between 0.5 and 5 eV, but rises to 77 μm² per μm³ by 5 eV. The sphere's plasmon needs ε₁ near −3.5 and a small ε₂.", "From 2.26 eV to 2.70 eV, ε₁ is negative for one polarisation and positive for another, and that is the widest of several such stretches. But to count as hyperbolic it has to be larger in size than ε₂ in both, and no such range is 0.05 eV wide. Within that stretch it comes nearest at 2.36 eV, where ε is −3.4 + 19i across c and 1.7 + 18i along c."]}, "run_times": {"this_property": ["r²SCAN single point with independent-particle optics (12 atoms, 600 k-points, 187 bands, k·p interpolation between the k-points, spin-polarised): 2.7 min on 16 vCPUs (Intel Xeon)."]}}